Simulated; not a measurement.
{"property": "XPS core-level shifts at a defect", "host": "wurtzite GaN", "formula": "GaN", "space_group": "P6_3mc", "defect": "S on a site of N next to a vacancy of N", "symbol": "S_N–v_N(0)", "charge": 0, "series": ["Core-level shifts of S in wurtzite GaN", "Core-level shifts of the host's atoms around a guest on a site of N next to a vacancy of N in wurtzite GaN"], "method": "Every value is calculated by DFT, and not measured, in the plane-wave PAW program VASP 6.6.1. The cell has 156 sites, on a lattice from r²SCAN in our DFT code, with one mean-value k-point, a cutoff of 410 eV, a finer grid for the density than usual and the PAW files Ga_d_GW, N and S_GW. The start is the lowest state of this charge in an earlier search of many sites, shapes and spins, in r²SCAN and HSE06. Its relaxation is in the meta-GGA r²SCAN, as a closed shell. That state's bonds, charges and core levels are used to choose at most three atoms, within 5.5 Å of the defect. On that structure, r²SCAN, the screened hybrid HSE06 and the GGA PBEsol give each one's binding energy as the difference of two total energies (ΔSCF), without and with a whole core hole. Its electron leaves the cell, the valence electrons relax, and the atoms and the other core electrons are held. The hole has no spin, and there is no spin–orbit coupling. Such an energy holds a constant of the PAW file, so only its shift is given, from a reference in the same supercell. Our own code aligns each cell with the perfect one by its far atoms' core levels, and takes out the potential of a charged defect's images, as Kumagai and Oba's point charges (Phys. Rev. B 89, 195205) in the crystal's calculated static permittivity. Bader charges are from critic2, with the smooth valence density summed in the whole density's basins, so they can differ from all-electron ones. The warm-ups start from neutral atoms' density, which in a charged cell draws a harmless warning from VASP's mixer (BRMIX).", "definitions": "A positive shift is to a higher binding energy. It's that between two peaks of one sample, with one Fermi level, in the limit of few defects. A defect that moves the Fermi level also moves all the peaks together, which isn't counted. A charged defect's own potential is counted, with no screening by free carriers or by a nearby defect of the other sign. The initial-state part is from the Kohn–Sham core level in the ground state, and the screening part is the rest, which is negative where the electrons screen the hole better than at the reference. The final state is the one that an SCF with a closed shell reached, and there are no satellites, widths or intensities. Few atoms lie beside a dilute defect, so a shift doesn't show that its peak could be seen. A small v is a vacancy.", "lab_check": "This method missed its lab check, whose mark was a mean miss of 25%. On 36 shifts of a host's atom with one or two known bonds changed, r²SCAN's mean miss was 0.63 eV, or 56% of the measured shifts' mean size (59% in HSE06 and 52% in PBEsol). Of the 34 that were measured at 0.3 eV or more, it gave 33 the right sign and 1 almost no shift, but it gave the smaller shift of Si–H in silicon the wrong sign. All are lines of O, C, Si, Ge or As, so no metal's line was checked, and none was measured at a lone defect in a bulk crystal. They are of the same bond at a surface, at an interface or in a film, where its strain, screening and charge differ. Our shift was too large in 13 of the 14 where our defect was charged (mostly O–H), and too small in 15 of the 22 where it was neutral. On 6 shifts between two forms of a guest, mostly in heavily doped or implanted samples, r²SCAN's mean miss was 2.55 eV (89%), with every sign right. Most of that miss is from two shifts in SiO₂ between forms of opposite charge, which it made about 2.5 times too large.", "known_error": "In our tests in r²SCAN, a cell about twice as large moved 35 shifts at 16 charged defects by a mean 0.02 eV (1.5% of their mean size) and at most 0.08, and 12 shifts at 6 neutral ones by a mean 0.04 eV (6%) and at most 0.15, at a deep defect in silicon. A cutoff of 600 eV with harder PAW files for the light elements moved 20 shifts by a mean 0.01 eV (0.7%). Like atoms' core levels in the perfect cells differ by up to 0.04 eV, and mostly by under 0.01, so a shift of under 0.1 eV means little. Searching 61 defects again, with three times the random moves, found a lower state at 7 of their 183 stable charges (4%).", "notes": ["In our tests on a few gas molecules, the frozen core of this PAW file for S made S 2p shifts about 6% larger than all-electron ΔSCF's in PySCF."], "lines": [{"line": "S 2p", "atom": "S1", "which": "the defect's own S", "neighbours_in_r²SCAN": "4 Ga at 2.26 to 2.40 Å", "Bader_charge_in_r²SCAN_e": -1.02, "against": "the line of S_N(+1) in the same crystal", "shift_eV": {"r²SCAN": -0.48, "HSE06": -0.48, "PBEsol": -0.47}, "agreement_between_methods": "The three methods agree on the sign. They span 0.01 eV, or 2% of their mean size.", "parts_in_r²SCAN_eV": {"initial_state": -0.36, "screening": -0.12}, "alignment_and_images_included_in_r²SCAN_eV": -0.36, "reference_sites_in_r²SCAN": [{"neighbours": "4 Ga at 2.25 to 2.27 Å", "Bader_charge_e": -1.02}]}, {"line": "Ga 2p", "atom": "Ga2", "which": "the Ga whose bonds the defect changes most, or one of several such, which is on or near a site of its own, 1.7 Å from the nearest part of the defect", "neighbours_in_r²SCAN": "2 N at 1.96 to 1.97 Å, 1 S at 2.40 Å and 1 Ga at 2.47 Å", "Bader_charge_in_r²SCAN_e": 0.94, "against": "the line of Ga in the perfect crystal", "shift_eV": {"r²SCAN": -0.21, "HSE06": -0.21, "PBEsol": -0.21}, "agreement_between_methods": "The three methods agree on the sign. They span 0.00 eV, or 0% of their mean size.", "parts_in_r²SCAN_eV": {"initial_state": 0.26, "screening": -0.47}, "alignment_and_images_included_in_r²SCAN_eV": 0.04, "reference_sites_in_r²SCAN": [{"neighbours": "4 N at 1.95 Å", "Bader_charge_e": 1.61}]}, {"line": "N 1s", "atom": "N20", "which": "of the N at and around the defect, the one with the largest initial-state shift, which is on or near a site of its own, 3.4 Å from the nearest part of the defect", "neighbours_in_r²SCAN": "4 Ga at 1.90 to 1.99 Å", "Bader_charge_in_r²SCAN_e": -1.62, "against": "the line of N in the perfect crystal", "shift_eV": {"r²SCAN": -0.53, "HSE06": -0.54, "PBEsol": -0.48}, "agreement_between_methods": "The three methods agree on the sign. They span 0.06 eV, or 12% of their mean size.", "parts_in_r²SCAN_eV": {"initial_state": -0.36, "screening": -0.17}, "alignment_and_images_included_in_r²SCAN_eV": 0.04, "reference_sites_in_r²SCAN": [{"neighbours": "4 Ga at 1.95 Å", "Bader_charge_e": -1.61}]}], "structure_in_r²SCAN": {"shape": "One S lies on a 4-fold site of N, with 4 Ga at 2.26 to 2.40 Å. A 4-fold site of N is empty, 2.98 Å from the S. Of the host's other atoms, these have drawn together: Ga–Ga from 3.18 to 2.47 Å and Ga–Ga from 3.18 to 2.66 Å.", "largest_force_eV_per_Å": 0.03, "triplet_above_the_closed_shell_at_this_structure_and_k_point_eV": 1.47, "nearest_and_most_shifted_atoms": {"columns": "atom, x, y and z (Å from the defect's middle), Bader charge (e), and initial-state shift (eV; Ga 2p, N 1s and S 2p) from its own site in the perfect crystal, or for one of the defect's own atoms from its reference", "rows": ["S1 0.000 0.884 1.198 -1.02 -0.36", "Ga2 0.001 0.817 -1.197 +0.94 +0.26", "Ga3 -1.329 -1.889 -0.491 +1.09 -0.04", "Ga4 1.332 -1.892 -0.487 +1.08 -0.05", "Ga5 0.001 -0.704 -3.147 +1.18 +0.04", "Ga6 0.003 -1.167 2.157 +1.54 +0.40", "Ga7 1.786 1.974 2.087 +1.54 +0.54", "Ga8 -1.783 1.976 2.095 +1.54 +0.54", "N9 3.032 -0.921 -1.155 -1.59 +0.10", "N10 -3.033 -0.922 -1.158 -1.59 +0.10", "N11 -1.542 -1.761 -3.773 -1.60 +0.03", "N12 1.542 -1.768 -3.772 -1.60 +0.05", "N13 -1.624 1.917 -1.293 -1.60 -0.14", "N14 1.625 1.921 -1.291 -1.60 -0.14", "N15 -1.635 -1.871 1.473 -1.60 -0.12", "N16 1.638 -1.876 1.476 -1.60 -0.12", "N17 1.605 -3.710 -1.198 -1.61 -0.23", "N18 1.600 1.867 3.998 -1.61 +0.23", "N19 -1.610 1.884 4.007 -1.61 +0.24", "N20 -0.002 1.113 -3.947 -1.62 -0.36"]}, "references": {"S_N(+1)": "One S lies on a 4-fold site of N, with 4 Ga at 2.25 to 2.27 Å."}, "primitive_cell_Å": ["3.1839 0.0000 0.0000", "-1.5920 2.7574 0.0000", "0.0000 0.0000 5.1846"], "supercell_matrix": [[3, -1, 1], [-2, -3, 2], [1, -2, -2]], "nearest_image_Å": 12.6}, "run_times": ["r²SCAN relaxation in VASP, with core levels and a triplet's single point, 2 runs (155 to 156 atoms): 1,252 to 1,546 s each on 16 vCPUs (AMD EPYC).", "r²SCAN relaxation of the perfect cell in VASP, with core levels (156 atoms): 701 s on 16 vCPUs (AMD EPYC).", "r²SCAN single point in VASP, and its Bader charges in critic2, 3 runs (155 to 156 atoms): 447 to 775 s each on 16 vCPUs (AMD EPYC, Intel Xeon).", "r²SCAN single points without a core hole and with each, in VASP, from a semilocal warm-up, 4 runs (155 to 156 atoms): 970 to 1,911 s each on 16 vCPUs (AMD EPYC).", "HSE06 single point without a core hole, in VASP, from a semilocal warm-up, 3 runs (155 to 156 atoms): 2,773 to 3,015 s each on 16 vCPUs (AMD EPYC, Intel Xeon).", "HSE06 single point with a core hole, in VASP, from a semilocal warm-up, 6 runs (155 to 156 atoms): 1,786 to 3,403 s each on 16 vCPUs (AMD EPYC, Intel Xeon).", "PBEsol single points without a core hole and with each, in VASP, from a semilocal warm-up, 4 runs (155 to 156 atoms): 486 to 1,699 s each on 16 vCPUs (AMD EPYC).", "PBEsol single point without a core hole, in VASP, from a semilocal warm-up (156 atoms): 181 s on 16 vCPUs (Intel Xeon)."]}